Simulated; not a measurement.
{"formula": "SrAg5", "space_group": "P6/mmm", "property": "shifts of the vibrations at Γ with pressure", "method": {"name": "harmonic modes at Γ, from force constants by perturbation theory in r²SCAN, in cells with 2% less and more volume, with the shape and atoms relaxed", "program": "The DFT code, with our own scripts for the modes and their slopes", "known_error": "In our only test on a metal, Sb, the slope was nearly twice the measured one, while in 14 insulators without moments, half of 62 measured slopes, all under 10 cm⁻¹ per GPa, were met within 0.4."}, "notes": ["A Grüneisen parameter is −d ln ν/d ln V, and a slope is that times the frequency over the bulk modulus, both at zero pressure and 0 K.", "Under 50 cm⁻¹ neither a Grüneisen parameter nor a slope counts as a value, since a small error in the forces can change them much.", "In our tests, two codes' Grüneisen parameters differed by up to 0.15 for lines above 170 cm⁻¹, and mostly by up to 0.4 for those from 90 to 150, and none under 90 was compared. For a line near 90 cm⁻¹ that pressure softens fast, they were −5.9 and −4.4.", "In our tests on 20 non-magnetic metals in r²SCAN, 1.5 times the k-points along each axis changed the highest line's Grüneisen parameter by 3% or less in 18, and by 10 and 14% in the other two.", "The k-points can move a metal's low modes far: in our tests a denser mesh raised one by half in one metal, and made a large imaginary one real in another."], "caution": "Some of these results are doubtful; see the notes after them.", "values": {"highest_mode_slope_cm-1_per_GPa": 7.3, "highest_mode_gruneisen_parameter": 2.76, "least_gruneisen_parameter_of_modes_from_50_cm-1": -1.1, "modes": [{"frequency_cm-1": 49, "symmetry": "A2u", "allowed_in": "infrared", "gruneisen_parameter": null, "slope_cm-1_per_GPa": null, "kinetic_energy_and_motion": "Sr 86%"}, {"frequency_cm-1": 57, "symmetry": "B1u", "allowed_in": "neither Raman nor infrared", "gruneisen_parameter": -1.1, "slope_cm-1_per_GPa": -0.9, "kinetic_energy_and_motion": "Ag 100%"}, {"frequency_cm-1": 75, "symmetry": "E1u", "allowed_in": "infrared", "gruneisen_parameter": 2.0, "slope_cm-1_per_GPa": 2.2, "kinetic_energy_and_motion": "Ag 79%, Sr 21%"}, {"frequency_cm-1": 86, "symmetry": "E2g", "allowed_in": "Raman", "gruneisen_parameter": 2.7, "slope_cm-1_per_GPa": 3.3, "kinetic_energy_and_motion": "Ag 100%"}, {"frequency_cm-1": 107, "symmetry": "E2u", "allowed_in": "neither Raman nor infrared", "gruneisen_parameter": 2.3, "slope_cm-1_per_GPa": 3.6, "kinetic_energy_and_motion": "Ag 100%"}, {"frequency_cm-1": 110, "symmetry": "E1u", "allowed_in": "infrared", "gruneisen_parameter": 2.2, "slope_cm-1_per_GPa": 3.5, "kinetic_energy_and_motion": "Ag 53%, Sr 47%"}, {"frequency_cm-1": 134, "symmetry": "B1g", "allowed_in": "neither Raman nor infrared", "gruneisen_parameter": 2.2, "slope_cm-1_per_GPa": 4.3, "kinetic_energy_and_motion": "Ag 100%"}, {"frequency_cm-1": 136, "symmetry": "E1u", "allowed_in": "infrared", "gruneisen_parameter": 2.4, "slope_cm-1_per_GPa": 4.7, "kinetic_energy_and_motion": "Ag 83%, Sr 17%"}, {"frequency_cm-1": 178, "symmetry": "A2u", "allowed_in": "infrared", "gruneisen_parameter": 2.25, "slope_cm-1_per_GPa": 5.7, "kinetic_energy_and_motion": "Ag 100%"}, {"frequency_cm-1": 183, "symmetry": "B2u", "allowed_in": "neither Raman nor infrared", "gruneisen_parameter": 2.76, "slope_cm-1_per_GPa": 7.3, "kinetic_energy_and_motion": "Ag 100%"}], "bulk_modulus_GPa": 70, "percent_change_of_axes_for_1_percent_of_volume": {"a": 0.39, "c": 0.22}}, "structure": {"cell": {"a": 5.705, "c": 4.603}, "sites": [["Sr", "1a", 0, 0, 0], ["Ag", "2c", "1/3", "2/3", 0], ["Ag", "3g", 0.5, 0, 0.5]], "relaxed_in": "r²SCAN", "starting_structure": "a measured one from the Crystallography Open Database"}, "ground_state": {"method": "r²SCAN", "program": "dft", "energy_above_hull_meV_per_atom": 0, "magnetic_order": "none"}, "notes_on_the_results": {"notes": ["If it's really a metal, free electrons largely hide the infrared lines.", "A separate calculation of its harmonic spectrum, by frozen waves, found no imaginary mode at its own wavevectors."]}, "run_times": {"this_property": ["r²SCAN relaxation in a fixed cell, 7 runs (6 atoms, 891 k-points, 1 step): 6 to 9 s each on 16 vCPUs (AMD EPYC), summing to 50 s.", "r²SCAN DFPT Γ-point phonons with their ground state, 3 runs (6 atoms, 891 k-points): 6.6 to 7.0 min each on 16 vCPUs (AMD EPYC), summing to 20 min.", "Together these used 5.6 vCPU-hours."]}}